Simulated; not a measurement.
{"formula": "Y2Bi", "space_group": "I4/mmm", "property": "a calculation that gave no result", "of": {"calculation": "magnetocrystalline anisotropy", "settings": {"functional": "r2SCAN", "self-consistent": false}}, "method": {"name": "magnetocrystalline anisotropy, for the crystal as relaxed in r²SCAN+rVV10", "program": "dft"}, "notes": ["The remaining notes are on the crystal's structure and ground state.", "r²SCAN+rVV10 can give a metal moments that are too large, or that the real one lacks, and can choose the wrong order."], "caution": "The crystal's structure or ground state is in some doubt; see the notes after the results.", "structure": {"cell": {"a": 4.519, "c": 17.237}, "sites": [["Y", "4c", 0, 0.5, 0], ["Y", "4e", 0, 0, 0.1778], ["Bi", "4e", 0, 0, 0.3617]], "relaxed_in": "r²SCAN+rVV10", "starting_structure": "a calculated one, made by putting other elements into a structure from the Materials Project or the Crystallography Open Database and relaxing it with the learned potential PET-OMat"}, "ground_state": {"method": "r²SCAN+rVV10", "program": "dft", "energy_above_hull_meV_per_atom": 28, "magnetic_order": "ferromagnetic"}, "notes_on_the_results": {"notes": ["The anisotropy is not settled, since the spins' response to spin–orbit coupling could not be solved.", "The remaining notes are on the crystal's structure and ground state.", "Another structure of this formula, one from OQMD in space group P4/nmm, lies 27 meV per atom below the crystal."]}, "run_times": {"this_calculation": ["r²SCAN single point with force-theorem magnetic anisotropy, stopped by an error (6 atoms, 243 k-points, spin-polarised): 16 s on 16 vCPUs (Intel Xeon)."]}}